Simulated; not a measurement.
{"formula": "Ce5Mg8Ge8", "space_group": "C2/m", "property": "magnetic moments under pressure", "method": {"name": "r²SCAN, from cells of slightly less and more volume with the shape and atoms relaxed, at 0 K", "program": "dft", "known_error": "In our tests of r²SCAN on three strongly magnetic metals, the net moment's fall with pressure was within 12% of the measured one in two of them, but three times too small in YFe₂, and in 29 crystals whose d ln m/d ln V was 1 or more, another meta-GGA found no magnetic order in half, and typically differed by a factor of two in the rest."}, "notes": ["The remaining notes are on the crystal's structure and ground state.", "r²SCAN leaves the 4f electron of trivalent Ce at the Fermi level, which can make an insulator a metal. A partly filled 4f shell has several states in r²SCAN, and a calculation can end in one that is up to 0.1 eV per atom above the lowest.", "r²SCAN can give a metal moments that are too large, or that the real one lacks, and can choose the wrong order."], "caution": "Some of these results are doubtful; see the notes after them.", "values": {"log_moment_slope_with_log_volume": null, "hydrostatic_bulk_modulus_GPa": null}, "structure": {"cell": {"a": 16.585, "b": 4.519, "c": 13.287, "beta": 92.21}, "sites": [["Ce", "2a", 0, 0, 0], ["Ce", "4i", 0.3956, 0, 0.25], ["Ce", "4i", 0.4051, 0, 0.5651], ["Mg", "4i", 0.0744, 0, 0.2504], ["Mg", "4i", 0.1998, 0, 0.568], ["Mg", "4i", 0.2839, 0, 0.7711], ["Mg", "4i", 0.3193, 0, 0.9958], ["Ge", "4i", 0.0361, 0, 0.5881], ["Ge", "4i", 0.1617, 0, 0.8915], ["Ge", "4i", 0.2242, 0, 0.3633], ["Ge", "4i", 0.438, 0, 0.8492]], "relaxed_in": "r²SCAN", "starting_structure": "a calculated one from the Materials Project"}, "ground_state": {"method": "r²SCAN", "program": "dft", "energy_above_hull_meV_per_atom": 2, "magnetic_order": "ferromagnetic", "kind_of_order_is_decided_in_this_method": false}, "notes_on_the_results": {"notes": ["Under pressure the cell's shape doesn't follow smoothly, so the numbers that follow may be far off, and don't count as results. With 2% less and more volume (steps of 0.02 in ln V), and the shape and atoms relaxed, in the same magnetic order, the pressure changes by +1.24 and −1.15 GPa, which is a bulk modulus of 59.9 GPa. Each 1% of volume changes a by 0.36%, b by 0.24% and c by 0.39%, and the angles too. The integral of the spin density's size, which is 0.30 μB per atom, changes by −0.41% when squeezed and by +0.47% when stretched, so d ln m/d ln V is 0.22. The net moment changes by −0.012 and +0.015 μB per formula unit.", "Its elastic constants didn't settle whether the structure is mechanically stable, and these results are for it with its symmetry kept.", "The remaining notes are on the crystal's structure and ground state.", "The magnetic order is undecided, since the lowest states are too close to rank with confidence."]}, "run_times": {"this_property": ["r²SCAN relaxation in a fixed cell, with its SCF unconverged, 3 runs (21 atoms, 180 k-points, spin-polarised): 8.6 to 8.9 min each on 16 vCPUs (AMD EPYC), summing to 26 min.", "r²SCAN relaxation in a fixed cell, 4 runs (21 atoms, 180 k-points, spin-polarised): from 26 min to 52 min (both of those: 5 steps) on 32 vCPUs, summing to 2.5 h.", "r²SCAN relaxation in a fixed cell, 5 runs (21 atoms, 180 k-points, spin-polarised): from 15 min (3 steps) to 22 min (4 steps) on 16 vCPUs, summing to 96 min.", "r²SCAN relaxation in a fixed cell, stopped by an error (21 atoms, 180 k-points, spin-polarised): 7.2 min on 16 vCPUs (AMD EPYC).", "Together these used 115 vCPU-hours."]}}